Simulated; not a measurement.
{"formula": "Ca3MgPt8", "space_group": "R3m", "property": "orbital make-up of the electronic states", "method": {"name": "r²SCAN, with Löwdin's projections of the states", "program": "our DFT code", "known_error": "In our tests on 61 crystals, our DFT code and VASP agreed within 0.05 eV on a centre and 1 point on a share nine times in ten, but another choice of orbitals often changes a share by 10 to 60% of itself, and typically moves a centre by 0.1 eV, or by 0.3 for an early metal's d and 0.7 for a metal's p."}, "notes": ["Our DFT code projects the states on free atoms' orbitals, made orthogonal by Löwdin's method, and our own script averages over energy, so counts and shares are approximate.", "A shell's centre is the mean energy of the middle 80% of its filled states, over all its element's atoms, and its marks are the means around their 10% and 90% points. Its count includes its share of the bonds, so a formally empty shell has one too.", "Energies are from the Fermi level, and states are counted down to −12 eV. A shell may have gaps between its marks, so its centre is a mean and needn't be a level. Weight in a distant band can pull a mark far out, and the centre too.", "Densities of states are of both spins, and are converged to about 5%, except beside narrow peaks and in dips. Those at the Fermi level are averaged over about 0.1 eV, so beside a steep edge they take in its tail.", "The rest of the states lies in shells that aren't named, such as most elements' outer s, or in no orbital, as between the atoms. Most metals' empty p shells aren't projected on, so their neighbours' counts and shares take in part of that weight.", "The empty d shell of Ca is projected on for the shares, and not for the counts.", "The d shell of Ca is wide enough to take in part of the neighbours' states, so its weight at the Fermi level can be too high.", "These states are calculated without spin–orbit coupling, which would split Pt 5d."], "values": {"filled_shells": {"Pt 5d": {"electrons_per_atom": 9.1, "centre_eV": -3.4, "lower_mark_eV": -5.5, "upper_mark_eV": -1.3}}, "states_at_the_fermi_level_per_eV_per_atom": 0.61, "mean_states_per_eV_per_atom_in_ranges_from_the_fermi_level": {"−1.5 to 0 eV": 0.58, "−0.3 to 0 eV": 0.58, "0 to 0.3 eV": 0.59, "0 to 1.5 eV": 0.45}, "shares_at_the_fermi_level_percent": {"Pt 5d": 60, "Ca 3d": 11, "the rest": 29}, "states_at_the_fermi_level_per_eV_per_atom_of_its_element": {"Ca 3d": 0.28, "Pt 5d": 0.55}}, "structure": {"cell": {"a": 5.371, "c": 26.35}, "sites": [["Ca", "3a", 0, 0, 0], ["Ca", "3a", 0, 0, 0.1267], ["Ca", "3a", 0, 0, 0.5045], ["Mg", "3a", 0, 0, 0.6283], ["Pt", "3a", 0, 0, 0.314], ["Pt", "3a", 0, 0, 0.8144], ["Pt", "9b", 0.166, 0.834, 0.8989], ["Pt", "9b", 0.1679, 0.8321, 0.3965]], "relaxed_in": "r²SCAN", "starting_structure": "a calculated one from the Alexandria database"}, "ground_state": {"method": "r²SCAN", "program": "our DFT code", "energy_above_hull_meV_per_atom": 25, "magnetic_order": "none"}, "notes_on_the_results": {"notes": ["Within 1.5 eV of the Fermi level the density of states, per eV and atom and averaged over about 0.1 eV, is highest (1.08) at −1.30 eV. Within 1.5 eV of the Fermi level it is lowest (0.30) at the upper end of that range."]}, "run_times": {"this_property": ["Our DFT code, r²SCAN single point with density of states, 2 runs (12 atoms, 8×8×8 k-mesh, 14×14×14 k-mesh for the density of states): 76 to 93 s each on 16 vCPUs (AMD EPYC).", "Of these, the runs added for the analysis of the shells (methods run: r²SCAN) used 20 vCPU-minutes.", "Of these, the runs added for the analysis of the Fermi level (methods run: r²SCAN) used 25 vCPU-minutes.", "A calculation may also rest on runs that weren't added for it."]}}